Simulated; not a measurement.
{"formula": "Ca3ZnIn3", "space_group": "C2/m", "property": "orbital make-up of the electronic states", "method": {"name": "r²SCAN, with Löwdin's projections of the states", "program": "our DFT code", "known_error": "In our tests on 61 crystals, our DFT code and VASP agreed within 0.05 eV on a centre and 1 point on a share nine times in ten, but another choice of orbitals often changes a share by 10 to 60% of itself, and typically moves a centre by 0.1 eV, or by 0.3 for an early metal's d and 0.7 for a metal's p."}, "notes": ["Our DFT code projects the states on free atoms' orbitals, made orthogonal by Löwdin's method, and our own script averages over energy, so counts and shares are approximate.", "A shell's centre is the mean energy of the middle 80% of its filled states, over all its element's atoms, and its marks are the means around their 10% and 90% points. Its count includes its share of the bonds, so a formally empty shell has one too.", "In our tests against measurement (in arXiv:1505.05245 and arXiv:2007.11150), r²SCAN put the d states of Zn and Cd 1.6 to 3.2 eV too high.", "Energies are from the Fermi level, and states are counted down to −17 eV. A shell may have gaps between its marks, so its centre is a mean and needn't be a level. Weight in a distant band can pull a mark far out, and the centre too.", "Densities of states are of both spins, and are converged to about 5%, except beside narrow peaks and in dips. Those at the Fermi level are averaged over about 0.1 eV, so beside a steep edge they take in its tail.", "The rest of the states lies in shells that aren't named, such as most elements' outer s, or in no orbital, as between the atoms. Most metals' empty p shells aren't projected on, so their neighbours' counts and shares take in part of that weight.", "The empty d shell of Ca is projected on for the shares, and not for the counts.", "The d shell of Ca is wide enough to take in part of the neighbours' states, so its weight at the Fermi level can be too high.", "These states are calculated without spin–orbit coupling, which would split In 5p."], "structure": {"cell": {"a": 11.555, "b": 4.565, "c": 15.743, "beta": 109.4}, "sites": [["Ca", "4i", 0.035, 0, 0.3877], ["Ca", "4i", 0.1055, 0, 0.9203], ["Ca", "4i", 0.2451, 0, 0.2327], ["Zn", "4i", 0.2601, 0, 0.6089], ["In", "4i", 0.3587, 0, 0.4567], ["In", "4i", 0.3876, 0, 0.9219], ["In", "4i", 0.4668, 0, 0.7617]], "relaxed_in": "r²SCAN", "starting_structure": "a calculated one from the Alexandria database"}, "values": {"filled_shells": {"Zn 3d": {"electrons_per_atom": 10.0, "centre_eV": -7.33, "lower_mark_eV": -7.5, "upper_mark_eV": -7.2}, "In 5s": {"electrons_per_atom": 1.5, "centre_eV": -5.38, "lower_mark_eV": -7.5, "upper_mark_eV": -2.2}, "In 5p": {"electrons_per_atom": 3.0, "centre_eV": -1.67, "lower_mark_eV": -4.9, "upper_mark_eV": -0.3}}, "states_at_the_fermi_level_per_eV_per_atom": 0.53, "mean_states_per_eV_per_atom_in_ranges_from_the_fermi_level": {"−1.5 to 0 eV": 0.61, "−0.3 to 0 eV": 0.54, "0 to 0.3 eV": 0.55, "0 to 1.5 eV": 0.51}, "shares_at_the_fermi_level_percent": {"In 5p": 56, "Ca 3d": 34, "In 5s": 3, "the rest": 8}, "states_at_the_fermi_level_per_eV_per_atom_of_its_element": {"Ca 3d": 0.42, "Zn 3d": 0.01, "In 5s": 0.032, "In 5p": 0.69}}, "ground_state": {"method": "r²SCAN", "program": "our DFT code", "energy_above_hull_meV_per_atom": 39, "magnetic_order": "none"}, "notes_on_the_results": {"notes": ["Within 1.5 eV of the Fermi level the density of states, per eV and atom and averaged over about 0.1 eV, is highest (0.69) at +1.40 eV. Within 1.5 eV of the Fermi level it is lowest (0.29) at +0.70 eV."]}, "run_times": {"this_property": ["Our DFT code, r²SCAN single point with density of states, 2 runs (14 atoms, 9×9×9 k-mesh, 16×16×16 k-mesh for the density of states): 3.5 to 3.6 min each on 16 vCPUs (AMD EPYC).", "Of these, the runs added for the analysis of the shells (methods run: r²SCAN) used 58 vCPU-minutes.", "Of these, the runs added for the analysis of the Fermi level (methods run: r²SCAN) used 55 vCPU-minutes.", "A calculation may also rest on runs that weren't added for it."]}}